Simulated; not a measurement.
{"formula": "TaNb6Ge", "space_group": "R-3m", "property": "optical response and colour of a metal", "method": {"name": "r²SCAN", "program": "dft", "known_error": "In our tests on 21 metals, its reflectance near 633 nm missed the measured one by 4 percentage points in the median, but by 19 to 28 in copper, TiN and AuAl₂, and in an earlier test by 38 in VN."}, "notes": ["The spectrum is that of independent particles, without local fields or spin–orbit coupling. The free electrons' damping isn't calculated, but taken as 0.1 eV. The transitions between bands are smeared by 0.1 eV, and their lifetimes, which would smooth peaks and dips, are left out.", "A reflectance is a flat surface's at normal incidence, and the colour is that of its mirror reflection in daylight. They and ε are means over polarisations. The film is free-standing and has that mean ε, and the sunlight is AM1.5G. The sphere is far smaller than the wavelength, and a value for a range is a mean over photon energy. The dip is the lowest clear local minimum from 390 to 750 nm, and its place is only rough.", "The lowest plasmon is taken as the first energy at which ε₁ rises through zero with an ε₂ under 2, or under 5 if that zero is sharp. The strongest peak of energy loss can lie far higher. Over 8 eV ε₁ often grazes zero, so the plasmon can be many eV wide, and another zero could have counted. Its energy hasn't been tested against measurement."], "values": {"unscreened_plasma_energy_of_free_electrons_eV": 3.97, "least_unscreened_plasma_energy_over_polarisations_eV": 3.84, "polarisation_of_plasmon_and_onset": "none, as they are those of the mean ε", "lowest_plasmon_eV": 20.81, "interband_onset_eV": null, "reflectance_percent": {"450 nm": 49, "550 nm": 56, "633 nm": 64, "650 nm": 65}, "permittivity_at_633_nm": {"ε1": -8.7, "ε2": 24}, "dip_in_reflectance": {"wavelength_nm": 440, "reflectance_percent": 49}, "interband_ε2": {"0.5 eV": 118, "0.75 eV": 81, "1 eV": 68, "1.25 eV": 48, "1.5 eV": 35, "2 eV": 23, "3 eV": 18, "5 eV": 18}, "plasmonic_quality_−ε1/ε2_at_633_nm": 0.36, "colour_CIELAB": {"L*": 80, "a*": 3, "b*": 7, "C*": 8}, "sunlight_absorbed_by_an_opaque_piece_percent": 35, "daylight_through_a_10_nm_film_percent": 22, "width_of_hyperbolic_range_eV": 0.0, "absorption_of_a_small_sphere_in_water_um2_per_um3": {"400 to 700 nm": 13, "700 to 1350 nm": 3.3}, "mean_interband_ε2_from_800_to_2500_nm": 66}, "structure": {"cell": {"a": 4.629, "c": 22.765}, "sites": [["Ta", "3a", 0, 0, 0], ["Nb", "6c", 0, 0, 0.1239], ["Nb", "6c", 0, 0, 0.2469], ["Nb", "6c", 0, 0, 0.376], ["Ge", "3b", 0, 0, 0.5]], "relaxed_in": "r²SCAN", "starting_structure": "a calculated one from the Alexandria database"}, "ground_state": {"method": "r²SCAN", "program": "dft", "energy_above_hull_meV_per_atom": 91, "magnetic_order": "none"}, "notes_on_the_results": {"notes": ["The free electrons' plasma energy is 3.97 eV (3.8 across c and 4.2 along c). The mean ε₁ first rises through zero at 2.59 eV, but with an ε₂ of 18 that is too damped to count as a plasmon. The lowest zero that is sharp, or has little loss, is the plasmon at 20.81 eV.", "Up to 8 eV, the mean ε₂ of the transitions between bands has a local peak of 21 at 3.6 eV. It is already over 1 at 0.3 eV, the lowest energy that is looked at, so no onset is given. A clear window, in which it stays under 1 just above the plasmon, is looked for only where the plasmon lies under 5 eV.", "The absorption of a small sphere of it in water has no strong, clear peak between 0.5 and 5 eV, but rises to 30 μm² per μm³ by 5 eV. The sphere's plasmon needs ε₁ near −3.5 and a small ε₂.", "From 3.66 eV to 4.09 eV, ε₁ is negative for one polarisation and positive for another, and that is the widest of several such stretches. But to count as hyperbolic it has to be larger in size than ε₂ in both, and no such range is 0.05 eV wide. Within that stretch it comes nearest at 3.79 eV, where ε is −2.3 + 21i across c and 1.9 + 18i along c."]}, "run_times": {"this_property": ["r²SCAN single point with independent-particle optics (8 atoms, 500 k-points, 131 bands, k·p interpolation between the k-points): 1.8 min on 4 vCPUs (Intel Xeon)."]}}